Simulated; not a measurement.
{"formula": "Tl2NpO2F4", "space_group": "C2/m", "property": "magnetic ground state among collinear orders", "method": {"name": "r²SCAN+U (U = 1 eV on Np)", "program": "dft", "known_error": "Our tests don't give its error for the magnetic order of a compound of Np or Pu, and it can choose the wrong order, or give one to a crystal that really has none."}, "notes": ["The moments are spins alone, and a site's is that within a sphere whose radius is about 0.4 of its atom's shortest bond.", "The values with spin–orbit coupling rest on a further run, with no atom moved and the spins started along c. All the others leave it out. A small change in an actinide's spin doesn't show that the coupling matters little.", "The moments on neptunium are the spins alone, without the orbital moment, which opposes the spin and is usually as large or larger. The real moments on neptunium, and their order, may be quite different, or they may vanish.", "With spin–orbit coupling a gap in r²SCAN+U is usually too narrow, so it needn't be nearer the real one than the gap without."], "caution": "Some of these results are doubtful; see the notes after them.", "structure": {"cell": {"a": 10.507, "b": 6.352, "c": 4.815, "beta": 91.72}, "sites": [["Tl", "4i", 0.3383, 0, 0.6642], ["Np", "2a", 0, 0, 0], ["O", "4i", 0.1374, 0, 0.2285], ["F", "8j", 0.0878, 0.253, 0.7633]], "relaxed_in": "r²SCAN+U (U = 1 eV on Np)", "starting_structure": "a calculated one from the Alexandria database"}, "values": {"magnetic_order": "ferromagnetic", "kind_of_order_is_decided_in_this_method": false, "net_moment_μB_per_formula_unit": 1.0, "magnetisation_T": 0.073, "site_moments_μB": {"Np": 0.81, "O": -0.04}, "with_spin_orbit": {"sizes_of_spin_moments_μB": {"Np": 0.75}, "net_spin_moment_μB_per_formula_unit": 0.93}, "without_it_on_the_same_k_points": {"sizes_of_spin_moments_μB": {"Np": 0.81}, "net_spin_moment_μB_per_formula_unit": 1.0}, "list_of_orders": [{"order": "spins opposed in all of the Np–Np pairs at 4.81 Å and all at 6.14 Å", "energy_meV_per_magnetic_atom": 0.0}, {"order": "parallel spins", "energy_meV_per_magnetic_atom": 0}, {"order": "spins opposed in none of the Np–Np pairs at 4.81 Å and half at 6.14 Å", "energy_meV_per_magnetic_atom": 0.0}, {"order": "spins opposed in none of the Np–Np pairs at 4.81 Å and all at 6.14 Å", "energy_meV_per_magnetic_atom": 0.1}]}, "ground_state": {"method": "r²SCAN+U", "program": "dft", "energy_above_hull_meV_per_atom": 3}, "notes_on_the_results": {"notes": ["By their coarse meshes of k-points, the list's energies can be several meV off.", "The lowest orders that were compared lie within 1 meV per magnetic atom of each other, so in this method the crystal would order only below about 10 K, if at all, unless other pairs of spins couple more strongly.", "The magnetic order is undecided, since the lowest states are too close to rank with confidence. One of them has opposed spins and no net moment, and the values are for another.", "This is the lowest state found from seven collinear starts. The list's distances and energies, per Np, are from rougher runs with fewer k-points, on the structure relaxed from parallel spins. With the full k-points, and relaxed only where that promised a gain, the best other state lies within 0.1 meV per Np of it. In the rougher runs, an opposed order at +0.1 meV per Np has a gap in r²SCAN+U that is 0.06 eV wider than parallel spins'. The list leaves out further states, from +0.1 up.", "The electrons with a U may settle in several states, and this is the lowest that a search found in this cell."]}}